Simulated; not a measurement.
{"material": "amorphous Nb₀.₆Hf₀.₄O₂.₃ on GaN", "family": "amorphous insulators on GaN and silicon carbide", "design": {"channel": "GaN", "host": "Nb", "guest": "Hf", "share": 0.4, "nitrogen": 0}, "what": "one cell of amorphous Nb₀.₆Hf₀.₄O₂.₃", "formula": "Hf12Nb18O69", "method": "Quenched from the melt with the learned potential PET-MAD, which also gave the vibrations, and relaxed with its cell in r²SCAN (our DFT code). The gap with vibrations is from one snapshot, so its difference from the gap at rest is noisy. A gap is at Γ. It passes over one filled level for every 20 anions, and up to as many empty ones that are spread over fewer than ten atoms. Our DFT code is version 0.2.0, and VASP is version 6.6.1, in our patched build r10. PET-MAD gives forces in two ways, as the gradient of its energy and by a quicker direct prediction, which needn't agree with it. This cell was quenched with the gradient, and the glasses in the method's own check against measurements with the direct forces. The optical permittivity is from r²SCAN in VASP.", "check_against_measurements": {"summary": "Barriers for holes were compared with 18 photoemission values from three groups, mostly of simple oxides on GaN. A change of insulator within one group's values was 0.63 eV off, against 1.03 eV for predicting no change, but among the metal oxides alone it was hardly better than predicting no change. Barriers for electrons failed the same check (1.6 eV off, no better than no change), and oxynitrides, the interface's own dipole and the other properties are unchecked.", "properties": {"barrier for holes": {"bar": "missed, with an error in a change of 0.63 eV, where 0.5 was allowed and predicting no change gives 1.03", "least_change_taken_as_resolved": "0.65 eV"}}, "failed": {"barrier for electrons": "an error in a change of 1.63 eV, against a bar of 0.50 and 1.60 for predicting no change"}}, "known_limit": "Against 12 measured cases on GaN and SiC, ten of this method's conduction edges were within about 0.8 eV, as often high as low. MgO's was about 3 eV too low, and that of an oxide of Al and Ti 1.5 eV too high. So a change in the barrier for electrons between insulators was no better than predicting none.", "caveats": ["By our own rule, a cell is partly crystallised if its cations' strongest Bragg peak is over half a perfect crystal's. Glassy ones have 0.15 to 0.4 of it, and some lie between.", "The hybrid's gaps of these glasses can miss those of real films by about 2 eV either way. Silica's is 9.9 eV against a measured 8.9 (Afanas'ev and Stesmans, 2000), and MgO's barriers on GaN are 2.3 eV for holes and 0.1 for electrons, against a measured 1.2 and 2.8 (Supardan and colleagues, 2019)."], "quench_ps": 14.4, "partly_crystallised": false, "density_g_cm3": 5.449, "optical_permittivity_zz": 3.993, "gap_ev": {"r2scan": 3.583, "hse06": 4.647, "dielectric_dependent_pbe0": 5.418, "dielectric_dependent_pbe0_with_vibrations": 5.091}, "cations": {"Hf": {"anions_around": 6.417, "median_bond_angstrom": 2.106}, "Nb": {"anions_around": 5.556, "median_bond_angstrom": 1.97}}, "largest_force_left_ev_angstrom": 0.05, "structure_from_learned_potential": {"lattice_angstrom": [[11.545, 0.0, 0.0], [0.0, 11.545, 0.0], [0.0, 0.0, 11.545]], "sites_fractional": [["O", 0.29, 0.9225, 0.9864], ["Hf", 0.1017, 0.6519, 0.6178], ["Nb", 0.2427, 0.8921, 0.8304], ["O", 0.4733, 0.8759, 0.3734], ["O", 0.1729, 0.3734, 0.4684], ["O", 0.8485, 0.0212, 0.4958], ["O", 0.3049, 0.1728, 0.1164], ["Hf", 0.4738, 0.2027, 0.177], ["O", 0.107, 0.7363, 0.1745], ["O", 0.6476, 0.2182, 0.1498], ["Nb", 0.9832, 0.8406, 0.7563], ["O", 0.4436, 0.3188, 0.0207], ["O", 0.6399, 0.1182, 0.4623], ["O", 0.7824, 0.4707, 0.7232], ["O", 0.7567, 0.324, 0.5155], ["Nb", 0.745, 0.3276, 0.21], ["O", 0.0418, 0.3256, 0.7743], ["O", 0.9823, 0.6655, 0.766], ["Nb", 0.5259, 0.7611, 0.2713], ["O", 0.8927, 0.3565, 0.1535], ["O", 0.2017, 0.507, 0.2445], ["Nb", 0.2928, 0.2611, 0.9697], ["O", 0.2553, 0.2706, 0.8045], ["O", 0.9782, 0.0641, 0.0867], ["Nb", 0.5689, 0.0757, 0.9242], ["O", 0.1642, 0.7872, 0.7251], ["O", 0.8617, 0.3613, 0.9188], ["O", 0.1542, 0.1516, 0.9607], ["Nb", 0.9023, 0.978, 0.9733], ["O", 0.3848, 0.0886, 0.5666], ["Hf", 0.9911, 0.9356, 0.4951], ["O", 0.1703, 0.2115, 0.6182], ["O", 0.204, 0.3786, 0.0175], ["O", 0.6411, 0.8191, 0.1975], ["O", 0.5115, 0.0593, 0.0685], ["O", 0.119, 0.6392, 0.4403], ["O", 0.7604, 0.0595, 0.9628], ["Nb", 0.537, 0.825, 0.7089], ["O", 0.9647, 0.2245, 0.4855], ["O", 0.432, 0.1404, 0.8553], ["O", 0.9502, 0.8457, 0.3429], ["Nb", 0.7908, 0.1695, 0.4585], ["Hf", 0.0984, 0.1536, 0.785], ["O", 0.5674, 0.4872, 0.7207], ["O", 0.1997, 0.5118, 0.8122], ["Nb", 0.2171, 0.5178, 0.3931], ["Hf", 0.1802, 0.3888, 0.6659], ["O", 0.4958, 0.3783, 0.2348], ["Nb", 0.2419, 0.8219, 0.1077], ["O", 0.6452, 0.2263, 0.8995], ["O", 0.1813, 0.9532, 0.1866], ["Nb", 0.6762, 0.5815, 0.8179], ["O", 0.0336, 0.4938, 0.6385], ["O", 0.7829, 0.2378, 0.7141], ["Nb", 0.9539, 0.7646, 0.2055], ["O", 0.8139, 0.5818, 0.9095], ["O", 0.3866, 0.8495, 0.7785], ["O", 0.3866, 0.5313, 0.4192], ["O", 0.7033, 0.4365, 0.3267], ["O", 0.5927, 0.6528, 0.3891], ["Nb", 0.6652, 0.3599, 0.642], ["Hf", 0.8689, 0.5003, 0.0592], ["O", 0.1213, 0.2049, 0.2838], ["Nb", 0.5538, 0.4997, 0.3505], ["O", 0.0621, 0.9125, 0.8912], ["Hf", 0.3857, 0.1988, 0.6923], ["O", 0.8843, 0.6203, 0.1859], ["Nb", 0.8051, 0.2195, 0.8682], ["Hf", 0.5064, 0.4802, 0.0721], ["O", 0.0241, 0.5228, 0.9712], ["Hf", 0.4933, 0.0285, 0.4523], ["Hf", 0.138, 0.1101, 0.1406], ["Nb", 0.1997, 0.5492, 0.964], ["O", 0.8511, 0.8764, 0.8369], ["O", 0.8117, 0.1984, 0.3063], ["O", 0.3532, 0.5418, 0.0164], ["O", 0.5829, 0.941, 0.8378], ["Hf", 0.9496, 0.4864, 0.7995], ["O", 0.6693, 0.7278, 0.7543], ["O", 0.2037, 0.7166, 0.9724], ["Nb", 0.1121, 0.2024, 0.4486], ["O", 0.5755, 0.574, 0.939], ["O", 0.5628, 0.439, 0.5113], ["O", 0.9848, 0.7858, 0.583], ["O", 0.2526, 0.5565, 0.6021], ["Hf", 0.4297, 0.527, 0.5994], ["O", 0.1212, 0.0389, 0.4523], ["O", 0.4439, 0.1266, 0.3208], ["O", 0.5108, 0.5929, 0.2042], ["O", 0.4695, 0.6908, 0.6397], ["O", 0.2348, 0.0363, 0.7645], ["O", 0.9412, 0.1156, 0.8586], ["O", 0.5549, 0.2489, 0.6703], ["O", 0.0141, 0.9854, 0.6728], ["O", 0.8938, 0.8489, 0.0804], ["O", 0.5645, 0.9179, 0.5897], ["O", 0.6961, 0.448, 0.0928], ["O", 0.3597, 0.3677, 0.6418], ["O", 0.3742, 0.7775, 0.1778]]}, "structure_after_r2scan": {"lattice_angstrom": [[11.53, -0.049, -0.114], [-0.049, 11.096, -0.463], [-0.114, -0.463, 11.736]], "sites_fractional": [["O", 0.2746, 0.9403, 0.0069], ["Hf", 0.0996, 0.6416, 0.6093], ["Nb", 0.2473, 0.887, 0.8358], ["O", 0.3994, 0.8456, 0.4172], ["O", 0.1827, 0.3495, 0.4677], ["O", 0.842, 0.0094, 0.4738], ["O", 0.3117, 0.1853, 0.1118], ["Hf", 0.4697, 0.1915, 0.1861], ["O", 0.1371, 0.6783, 0.1227], ["O", 0.6282, 0.2203, 0.1052], ["Nb", 0.9813, 0.8423, 0.7494], ["O", 0.4348, 0.356, 0.0358], ["O", 0.6349, 0.1196, 0.4694], ["O", 0.7804, 0.4764, 0.7289], ["O", 0.7715, 0.3184, 0.5179], ["Nb", 0.7182, 0.3326, 0.199], ["O", 0.0368, 0.3195, 0.7731], ["O", 0.9783, 0.6685, 0.7615], ["Nb", 0.4996, 0.7698, 0.319], ["O", 0.8623, 0.355, 0.1393], ["O", 0.2186, 0.4631, 0.251], ["Nb", 0.3006, 0.2623, 0.963], ["O", 0.2554, 0.2722, 0.8003], ["O", 0.9971, 0.0766, 0.0832], ["Nb", 0.5803, 0.0959, 0.9456], ["O", 0.1639, 0.7916, 0.7154], ["O", 0.8621, 0.3766, 0.9128], ["O", 0.1657, 0.1546, 0.9561], ["Nb", 0.9085, 0.9863, 0.9731], ["O", 0.3859, 0.0898, 0.5638], ["Hf", 0.9867, 0.9245, 0.4899], ["O", 0.1472, 0.1983, 0.6126], ["O", 0.2144, 0.4025, 0.9992], ["O", 0.5968, 0.895, 0.324], ["O", 0.503, 0.0444, 0.0675], ["O", 0.1243, 0.6214, 0.4387], ["O", 0.7659, 0.0723, 0.971], ["Nb", 0.5396, 0.8342, 0.7122], ["O", 0.9672, 0.2017, 0.429], ["O", 0.4329, 0.1641, 0.8779], ["O", 0.981, 0.8342, 0.3286], ["Nb", 0.7838, 0.1619, 0.4387], ["Hf", 0.0963, 0.1414, 0.7731], ["O", 0.5668, 0.4829, 0.7255], ["O", 0.1668, 0.5168, 0.811], ["Nb", 0.2272, 0.4942, 0.3966], ["Hf", 0.1764, 0.3774, 0.6638], ["O", 0.5324, 0.3548, 0.263], ["Nb", 0.2683, 0.791, 0.0891], ["O", 0.6515, 0.2435, 0.8927], ["O", 0.15, 0.8963, 0.1696], ["Nb", 0.6685, 0.5944, 0.8234], ["O", 0.029, 0.4803, 0.6298], ["O", 0.7879, 0.2316, 0.71], ["Nb", 0.0011, 0.7736, 0.1819], ["O", 0.797, 0.6022, 0.9227], ["O", 0.3971, 0.8529, 0.8014], ["O", 0.3933, 0.5176, 0.4297], ["O", 0.7232, 0.4623, 0.3275], ["O", 0.5859, 0.6661, 0.4213], ["Nb", 0.673, 0.3544, 0.6428], ["Hf", 0.8491, 0.5082, 0.0566], ["O", 0.157, 0.1525, 0.2752], ["Nb", 0.5731, 0.5018, 0.3678], ["O", 0.0636, 0.9234, 0.8835], ["Hf", 0.3953, 0.1938, 0.7019], ["O", 0.9085, 0.6357, 0.1737], ["Nb", 0.8087, 0.2232, 0.8621], ["Hf", 0.4932, 0.5212, 0.0702], ["O", 0.0109, 0.5395, 0.969], ["Hf", 0.4901, 0.014, 0.4496], ["Hf", 0.1667, 0.0708, 0.1157], ["Nb", 0.1772, 0.5609, 0.9667], ["O", 0.8518, 0.883, 0.8311], ["O", 0.7633, 0.1986, 0.2887], ["O", 0.335, 0.6063, 0.0483], ["O", 0.5895, 0.9707, 0.8335], ["Hf", 0.9562, 0.4856, 0.7959], ["O", 0.6718, 0.7392, 0.7562], ["O", 0.2215, 0.7326, 0.9282], ["Nb", 0.1198, 0.1768, 0.4308], ["O", 0.5572, 0.6016, 0.9361], ["O", 0.5745, 0.4338, 0.5176], ["O", 0.9779, 0.7771, 0.5781], ["O", 0.2524, 0.5481, 0.6081], ["Hf", 0.4298, 0.5176, 0.6043], ["O", 0.1278, 0.0118, 0.4558], ["O", 0.4418, 0.1038, 0.3163], ["O", 0.5074, 0.5937, 0.2317], ["O", 0.4665, 0.6903, 0.6497], ["O", 0.244, 0.0333, 0.7668], ["O", 0.944, 0.119, 0.8636], ["O", 0.561, 0.2439, 0.6756], ["O", 0.0108, 0.9925, 0.6692], ["O", 0.9152, 0.8532, 0.0717], ["O", 0.5616, 0.917, 0.5912], ["O", 0.6769, 0.4737, 0.0956], ["O", 0.3596, 0.3567, 0.6445], ["O", 0.3999, 0.8032, 0.1796]]}, "run_times": ["r²SCAN and HSE06 on the channel's crystal in our DFT code (4 atoms): 11 s on 16 vCPUs (Intel Xeon).", "melt and quench of the insulator on the channel with PET-MAD, 10 runs (276 atoms): 835 to 1,958 s each on 16 vCPUs (AMD EPYC, Intel Xeon).", "r²SCAN relaxation of the stack in our DFT code, 10 runs (366 atoms): 348 to 1,530 s each on 16 vCPUs (AMD EPYC, Intel Xeon).", "melt, quench and vibrations of the glass with PET-MAD, on its energy's gradient, 6 runs (99 atoms): 2,327 to 3,731 s each on 4 vCPUs (AMD EPYC, Intel Xeon).", "r²SCAN relaxation of the glass in our DFT code, 6 runs (99 atoms): 388 to 841 s each on 16 vCPUs (AMD EPYC, Intel Xeon).", "levels of the glass in our DFT code, once with HSE06 and twice with dielectric-dependent PBE0, 6 runs (99 atoms): 376 to 937 s each on 16 vCPUs (AMD EPYC, Intel Xeon)."]}